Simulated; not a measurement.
{"formula": "AlN", "crystal": "AlN", "space_group": "P6_3mc", "property": "how much a point defect lowers the lattice thermal conductivity", "of": {"defect": "Ti on Al's site", "site": "2b (0.3333, 0.6667, 0.0017)", "charge": 1, "unpaired_electrons": 0, "guest's_distance_from_that_site_in_r²SCAN_Å": 0.05, "masses_amu": {"Ti": 47.9, "Al": 27.0}, "1e20_per_cm3_as_percent_of_the_atoms": 0.1}, "series": ["Defects on Al's site in AlN, at a charge of +1, as scatterers of heat", "Ti on Al's site in AlN, at each charge, as a scatterer of heat", "Ti on Al's site in different crystals, at a charge of +1, as a scatterer of heat"], "method": {"programs": "VASP 6.6.1 for the forces, phono3py 4.13 for three-phonon scattering and the Boltzmann equation, FourPhonon 1.3 for four-phonon scattering, and our own scripts for the sum over the three lowest branches, isotope scattering (by Tamura's formula), relaxations, force constants and T-matrix", "steps": ["The defect's spin and starting structure were taken from a separate search of ours in VASP, among several structures. By that search's energies in r²SCAN, set against HSE06's band edges, this is its stable charge for Fermi levels from 0 to 3.88 eV above the valence-band top, in a gap of 5.6 eV.", "It was relaxed in r²SCAN in supercells of 72 and 192 sites, and from r²SCAN's structure in HSE06 and in PBEsol in 72, each at that method's own lattice constants, in a uniform background charge. Since one k-point can distort a defect in the small supercell, r²SCAN relaxed it there with 3 symmetric ones, and the force that one alone then leaves was taken out of the other two methods' relaxations. Its distances and stretching constants are given for the large supercell in r²SCAN, and for the small one in the other two.", "In each of those, force constants were calculated for the guest and its first neighbours, and for any far-moved or spin-bearing atoms and their neighbours, by moves of ±0.02 Å, with symmetry used for equivalent atoms. In r²SCAN's small supercell that was done for the nearest 18 atoms, out to about the second neighbours, and every method takes the outer ones' part from there. HSE06 and PBEsol take the change from the small supercell to the large one from r²SCAN. Further out, to about 9 Å, the change in the force constants comes from the defect's strain and the pure crystal's third-order constants.", "Each phonon's rate of scattering is the T-matrix's, which holds to all orders for one defect in an endless crystal (after Mingo and others, 2010). It's averaged over the defect's orientations, multiplied by the concentration, and added to the phonon's other rates. A rate that is given for a frequency is a weighted mean over the phonons within about 12% of it, each scaled to it as the fourth power (or within about 20% and as the square, for the pure crystal's). So near a sharp resonance it can be far from the rate at that very frequency. Mass and bonds interfere, so their separate parts don't add up to the whole. A resonance here is a frequency at which one scattering channel's phase shift rises through an odd multiple of π/2, where that channel scatters as strongly as it can. It may be sharp or very broad, and is counted only if the shift goes on by at least 0.1π before it falls back. The shifts are found with the crystal's spectrum smoothed over about 0.2% of its highest frequency, so a resonance that needs a sharper feature of that spectrum, such as a flat band's edge, isn't counted. In 200 tests on coarser grids of frequencies and wavevectors, 96% gave the same result within 3%. In the others the lowest resonance moved by up to 60%, or was found on only one grid.", "The pure crystal was relaxed in each method, at 0 K and with no thermal expansion. HSE06's was relaxed in r²SCAN with the hybrid's change in the forces and stress added, as found in a supercell of 72 atoms.", "Its harmonic force constants come from moving each atom by ±0.02 Å, in r²SCAN in a supercell of 192 atoms. HSE06's and PBEsol's are those, plus the method's own difference from r²SCAN in 72 atoms. Each supercell has one k-point, away from Γ, and a cutoff of 420 eV. The dipoles' long-range part has VASP's Born charges in PBEsol, and the electronic permittivity in r²SCAN from our DFT code. It's multiplied by 1.01 in HSE06 and 0.92 in PBEsol, as fitted to their distant force constants.", "Its third- and fourth-order constants were fitted to the forces in small, randomly shaken supercells, in r²SCAN and in PBEsol. HSE06 has no fit of its own. It takes r²SCAN's, with the third order multiplied by 0.99, the ratio of the two methods' cubic forces in one shaken supercell.", "The conductivity is the lattice's alone, with three-phonon, four-phonon and natural isotope scattering, and is a mean over directions unless one is named. Relaxation times were summed over a mesh of 10,625 wavevectors, except in the three lowest branches, which our own script summed over 6,000 distinct ones that crowd towards Γ. There the three- and four-phonon rates are interpolated, with the three-phonon ones near Γ calculated on meshes two and four times as fine. For longer waves than were calculated, both are taken to fall as the square of the frequency. What the full solution of the Boltzmann equation adds to the relaxation times' result was taken from a mesh of 2,025 wavevectors, and the tunnelling between branches was added."], "known_error": "This method missed our pass mark against measurements at 300 K. For 11 impurities that give few free carriers, r²SCAN's added thermal resistivity is typically off by a factor of 1.6, either way, where the mark was 1.5. The worst three are off by 2.5 to 3, and the conductivity itself typically by 22%. Of 21 pairs of their samples that differ clearly, 15 are in the right order. A twelfth impurity gave no result. It's much worse for dopants that give free carriers. For five in Si, 3C-SiC and GaN, the measured added resistivity is typically four times r²SCAN's, and can be far more, probably because the carriers' own scattering is left out. So these values aren't those of a crystal with that many free carriers. The change in the force constants is cut off beyond the nearest atoms, in every method alike. Against r²SCAN's own forces for a frozen sound wave, on ten dopants, that put the bonds' part of the scattering off by about 10% in the middle of the acoustic band, and by a typical factor of 1.5 (2.7 at worst) at the lowest frequencies tested, either way. Against published calculations of 12 defects, r²SCAN's added resistivity is within 40% for nine. For three shallow dopants it's about two to four times smaller than theirs, which we haven't explained."}, "results": {"r²SCAN": {"mean_conductivity_at_300_K_without_free_carriers_W_per_m_K": {"pure": 339, "1e17 per cm³": 339, "1e18 per cm³": 336, "1e19 per cm³": 316, "1e20 per cm³": 222, "1e21 per cm³": 91.7}, "defects_per_cm3_that_lower_it_by": {"a tenth": 1.6e+19, "half": 2.3e+20}, "with_1e20_defects_per_cm3": {"fall_at_300_K_percent": 35, "added_thermal_resistivity_at_300_K_m_K_per_kW": 1.6, "conductivity_at_300_K_with_part_of_the_scattering_W_per_m_K": {"the change of mass alone": 253, "the change of the bonds alone": 283}, "other_conductivities_W_per_m_K": {"across c, at 300 K": {"pure": 347, "with_defects": 227}, "along c, at 300 K": {"pure": 324, "with_defects": 211}, "at 200 K": {"pure": 724, "with_defects": 360}, "at 400 K": {"pure": 219, "with_defects": 161}, "at 600 K": {"pure": 129, "with_defects": 105}, "with boundaries that limit free paths to 20 nm, at 300 K": {"pure": 36.8, "with_defects": 32.0}, "with boundaries that limit free paths to 100 nm, at 300 K": {"pure": 103, "with_defects": 75.0}, "with boundaries that limit free paths to 1000 nm, at 300 K": {"pure": 227, "with_defects": 142}}, "below_which_half_of_the_heat_is_carried_by_relaxation_times_at_300_K": {"frequency_THz": {"pure": 5.4}, "free_path_nm": {"pure": 280}}, "mean_scattering_rates_of_phonons_at_300_K_per_ns": {"2 THz": {"by_the_defects": 0.23, "by_their_mass_alone": 0.073, "by_their_bonds_alone": 0.14, "in_the_pure_crystal": 3.2}, "3 THz": {"by_the_defects": 1.3, "by_their_mass_alone": 0.43, "by_their_bonds_alone": 0.71, "in_the_pure_crystal": 7.0}, "4 THz": {"by_the_defects": 5.2, "by_their_mass_alone": 1.7, "by_their_bonds_alone": 2.1, "in_the_pure_crystal": 13}, "6 THz": {"by_the_defects": 71, "by_their_mass_alone": 21, "by_their_bonds_alone": 11, "in_the_pure_crystal": 32}, "8 THz": {"by_the_defects": 54, "by_their_mass_alone": 42, "by_their_bonds_alone": 27, "in_the_pure_crystal": 63}, "12 THz": {"by_the_defects": 36, "by_their_mass_alone": 32, "by_their_bonds_alone": 18, "in_the_pure_crystal": 150}}}, "lowest_resonance": {"frequency_THz": 6.5}, "the_guest's_neighbours": [{"to": "3 N", "distance_Å": 1.92, "stretching_constant_eV_per_Å2": 13.6}, {"to": "1 N", "distance_Å": 1.93, "stretching_constant_eV_per_Å2": 11.6}], "Al's_neighbours_in_the_pure_crystal": [{"to": "3 N", "distance_Å": 1.89, "stretching_constant_eV_per_Å2": 9.0}, {"to": "1 N", "distance_Å": 1.9, "stretching_constant_eV_per_Å2": 8.2}], "principal_stiffnesses_against_moving_that_atom_alone_eV_per_Å2": {"Ti": [25.4, 31.7, 31.7], "Al in the pure crystal": [20.8, 23.0, 23.0]}}, "HSE06": {"mean_conductivity_at_300_K_without_free_carriers_W_per_m_K": {"pure": 334, "1e17 per cm³": 334, "1e18 per cm³": 332, "1e19 per cm³": 313, "1e20 per cm³": 223, "1e21 per cm³": 93.4}, "defects_per_cm3_that_lower_it_by": {"a tenth": 1.7e+19, "half": 2.5e+20}, "with_1e20_defects_per_cm3": {"fall_at_300_K_percent": 33, "added_thermal_resistivity_at_300_K_m_K_per_kW": 1.5, "conductivity_at_300_K_with_part_of_the_scattering_W_per_m_K": {"the change of mass alone": 251, "the change of the bonds alone": 283}, "other_conductivities_W_per_m_K": {"across c, at 300 K": {"pure": 342, "with_defects": 228}, "along c, at 300 K": {"pure": 320, "with_defects": 213}, "at 200 K": {"pure": 712, "with_defects": 364}, "at 400 K": {"pure": 216, "with_defects": 162}, "at 600 K": {"pure": 127, "with_defects": 105}, "with boundaries that limit free paths to 20 nm, at 300 K": {"pure": 36.8, "with_defects": 32.2}, "with boundaries that limit free paths to 100 nm, at 300 K": {"pure": 102, "with_defects": 75.6}, "with boundaries that limit free paths to 1000 nm, at 300 K": {"pure": 224, "with_defects": 144}}, "below_which_half_of_the_heat_is_carried_by_relaxation_times_at_300_K": {"frequency_THz": {"pure": 5.3}, "free_path_nm": {"pure": 280}}, "mean_scattering_rates_of_phonons_at_300_K_per_ns": {"2 THz": {"by_the_defects": 0.23, "by_their_mass_alone": 0.075, "by_their_bonds_alone": 0.14, "in_the_pure_crystal": 3.3}, "3 THz": {"by_the_defects": 1.3, "by_their_mass_alone": 0.44, "by_their_bonds_alone": 0.67, "in_the_pure_crystal": 7.1}, "4 THz": {"by_the_defects": 5.0, "by_their_mass_alone": 1.7, "by_their_bonds_alone": 1.9, "in_the_pure_crystal": 14}, "6 THz": {"by_the_defects": 66, "by_their_mass_alone": 22, "by_their_bonds_alone": 9.5, "in_the_pure_crystal": 32}, "8 THz": {"by_the_defects": 51, "by_their_mass_alone": 41, "by_their_bonds_alone": 25, "in_the_pure_crystal": 65}, "12 THz": {"by_the_defects": 34, "by_their_mass_alone": 32, "by_their_bonds_alone": 18, "in_the_pure_crystal": 150}}}, "lowest_resonance": {"frequency_THz": 6.5}, "the_guest's_neighbours": [{"to": "3 N", "distance_Å": 1.91, "stretching_constant_eV_per_Å2": 13.4}, {"to": "1 N", "distance_Å": 1.92, "stretching_constant_eV_per_Å2": 11.6}], "Al's_neighbours_in_the_pure_crystal": [{"to": "3 N", "distance_Å": 1.89, "stretching_constant_eV_per_Å2": 8.8}, {"to": "1 N", "distance_Å": 1.9, "stretching_constant_eV_per_Å2": 7.9}], "principal_stiffnesses_against_moving_that_atom_alone_eV_per_Å2": {"Ti": [25.9, 32.0, 32.0], "Al in the pure crystal": [20.6, 22.8, 22.8]}}, "PBEsol": {"mean_conductivity_at_300_K_without_free_carriers_W_per_m_K": {"pure": 308, "1e17 per cm³": 308, "1e18 per cm³": 306, "1e19 per cm³": 289, "1e20 per cm³": 205, "1e21 per cm³": 83.9}, "defects_per_cm3_that_lower_it_by": {"a tenth": 1.7e+19, "half": 2.5e+20}, "with_1e20_defects_per_cm3": {"fall_at_300_K_percent": 33, "added_thermal_resistivity_at_300_K_m_K_per_kW": 1.6, "conductivity_at_300_K_with_part_of_the_scattering_W_per_m_K": {"the change of mass alone": 232, "the change of the bonds alone": 259}, "other_conductivities_W_per_m_K": {"across c, at 300 K": {"pure": 314, "with_defects": 209}, "along c, at 300 K": {"pure": 297, "with_defects": 198}, "at 200 K": {"pure": 644, "with_defects": 327}, "at 400 K": {"pure": 201, "with_defects": 150}, "at 600 K": {"pure": 118, "with_defects": 98.2}, "with boundaries that limit free paths to 20 nm, at 300 K": {"pure": 35.5, "with_defects": 31.1}, "with boundaries that limit free paths to 100 nm, at 300 K": {"pure": 97.6, "with_defects": 72.5}, "with boundaries that limit free paths to 1000 nm, at 300 K": {"pure": 211, "with_defects": 136}}, "below_which_half_of_the_heat_is_carried_by_relaxation_times_at_300_K": {"frequency_THz": {"pure": 5.2}, "free_path_nm": {"pure": 260}}, "mean_scattering_rates_of_phonons_at_300_K_per_ns": {"2 THz": {"by_the_defects": 0.28, "by_their_mass_alone": 0.087, "by_their_bonds_alone": 0.18, "in_the_pure_crystal": 3.7}, "3 THz": {"by_the_defects": 1.6, "by_their_mass_alone": 0.51, "by_their_bonds_alone": 0.86, "in_the_pure_crystal": 7.8}, "4 THz": {"by_the_defects": 6.2, "by_their_mass_alone": 2.1, "by_their_bonds_alone": 2.5, "in_the_pure_crystal": 15}, "6 THz": {"by_the_defects": 74, "by_their_mass_alone": 30, "by_their_bonds_alone": 13, "in_the_pure_crystal": 36}, "8 THz": {"by_the_defects": 46, "by_their_mass_alone": 35, "by_their_bonds_alone": 19, "in_the_pure_crystal": 70}, "12 THz": {"by_the_defects": 35, "by_their_mass_alone": 28, "by_their_bonds_alone": 18, "in_the_pure_crystal": 180}}}, "lowest_resonance": {"frequency_THz": 6.2}, "the_guest's_neighbours": [{"to": "3 N", "distance_Å": 1.91, "stretching_constant_eV_per_Å2": 13.2}, {"to": "1 N", "distance_Å": 1.93, "stretching_constant_eV_per_Å2": 11.4}], "Al's_neighbours_in_the_pure_crystal": [{"to": "3 N", "distance_Å": 1.89, "stretching_constant_eV_per_Å2": 8.8}, {"to": "1 N", "distance_Å": 1.9, "stretching_constant_eV_per_Å2": 7.9}], "principal_stiffnesses_against_moving_that_atom_alone_eV_per_Å2": {"Ti": [24.5, 30.3, 30.3], "Al in the pure crystal": [19.6, 21.8, 21.8]}}}, "agreement": "At 300 K, 1e20 of these defects per cm³ lower the mean conductivity by 35% in r²SCAN, 33% in HSE06 and 33% in PBEsol. So the methods agree closely on the added resistivity, whose largest value is 1.09 times the smallest. Beside that of the Al that it replaces, the guest's mean stiffness is 33% higher in r²SCAN, 36% higher in HSE06 and 35% higher in PBEsol. In every method the change of mass alone scatters more than that of the bonds. The lowest resonance is at 6.5 THz in r²SCAN, 6.5 THz in HSE06 and 6.2 THz in PBEsol.", "structure": {"host": {"cell_in_Å": {"r²SCAN": {"a": 3.105, "c": 4.976}, "HSE06": {"a": 3.104, "c": 4.975}, "PBEsol": {"a": 3.113, "c": 4.982}}, "sites_in_r²SCAN": [["Al", "2b", 0.3333, 0.6667, 0.0017], ["N", "2b", 0.3333, 0.6667, 0.3833]], "starting_structure": "a measured one from the Crystallography Open Database"}, "the_guest's_place_in_r²SCAN_as_fractions_of_the_cell": [0.333, 0.666, 0.993], "nearby_atoms_in_r²SCAN_in_Å_from_the_guest_with_x_along_a_and_y_in_the_plane_of_a_and_b": [["Ti", 0.0, 0.0, 0.0], ["N", 1.59, -0.92, -0.56], ["N", 0.0, 1.84, -0.56], ["N", -1.59, -0.92, -0.56], ["N", 0.0, 0.0, 1.93], ["N", 0.0, 0.0, -3.0], ["Al", 1.57, -0.91, -2.49], ["Al", 0.0, 1.81, -2.49], ["Al", -1.57, -0.91, -2.49], ["Al", 1.58, -0.91, 2.55], ["Al", 0.0, 1.82, 2.55], ["Al", -1.58, -0.91, 2.55], ["Al", -1.58, 2.72, 0.05], ["Al", 1.56, -2.73, 0.05], ["Al", 3.15, 0.01, 0.05], ["Al", 1.58, 2.72, 0.05], ["Al", -3.14, 0.01, 0.05], ["Al", -1.56, -2.73, 0.05]]}, "notes": {"on all the methods": ["These values are for this defect alone, spread at random, with no clusters or precipitates. The higher concentrations may be far more than the crystal can dissolve.", "A charged defect comes with free carriers or with other defects that balance its charge, and their own scattering is left out, as is any heat that carriers conduct. For a shallow dopant, the free carriers can scatter more than the dopant does.", "The charge's pull on the ions is included only within the supercell. In 16 tests in r²SCAN, carrying it on to 11 Å by Coulomb's law typically raised the added resistivity by about 10% (from −4 to +21%), so it's probably a little low here, unless other charges screen that pull. The rates at the lowest frequencies typically rose by half, and at most nearly threefold, while some others fell. In 56 more tests it moved the lowest resonance by over 10% in about a tenth, and at most by a factor of two.", "Spin–orbit coupling is left out.", "In r²SCAN, the added resistivity at 1e20 per cm³ changes by 1.6% without the finest mesh of wavevectors, by relaxation times, and by 3.7% if the second neighbours' own force constants come from the strain alone.", "The pure crystal's own force constants and scattering rates were calculated once beforehand, in 203 core-hours, which the runs below leave out.", "VASP prints its BRMIX warning once in a charged cell's first, rough run, since that starts from neutral atoms' density. That one is harmless."]}, "run_times": ["r²SCAN relaxation in VASP, 2 runs (72 to 192 atoms): 398 to 738 s each on 32 vCPUs (AMD EPYC).", "r²SCAN relaxation in VASP (72 atoms): 55 s on 16 vCPUs (Intel Xeon).", "r²SCAN force constants in VASP (72 atoms): 1,598 s on 16 vCPUs (AMD EPYC).", "the change in the force constants, and the supercell's stability, 4 runs: 2 s each on 4 vCPUs (AMD EPYC, Intel Xeon).", "r²SCAN force constants in VASP, 2 runs (192 atoms): 988 to 1,118 s each on 32 vCPUs (Intel Xeon).", "the T-matrix, and the Boltzmann equation in phono3py, 3 runs: 162 to 233 s each on 16 vCPUs (AMD EPYC, Intel Xeon).", "the scattering's phase shifts, for any resonances, 3 runs: 73 to 84 s each on 16 vCPUs (AMD EPYC, Intel Xeon).", "HSE06 relaxation in VASP (72 atoms): 461 s on 16 vCPUs (AMD EPYC).", "HSE06 force constants in VASP (72 atoms): 1,656 s on 16 vCPUs (AMD EPYC).", "PBEsol relaxation in VASP (72 atoms): 112 s on 16 vCPUs (AMD EPYC).", "PBEsol force constants in VASP (72 atoms): 254 s on 16 vCPUs (Intel Xeon)."]}